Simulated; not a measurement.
{"formula": "Tl2CdSnSe4", "space_group": "I-42m", "property": "relaxed structure and ground state", "method": {"name": "vdW-DF3-opt2", "program": "VASP 6.6.1", "in_general": "The crystal is relaxed with density functional theory in VASP, a plane-wave PAW code, using vdW-DF3-opt2, a nonlocal van der Waals functional, with spin. DFT starts from a learned potential's guess (PET-MAD or PET-OMat) where that lies near the starting structure, and from the starting structure too where the guess goes far. A few collinear magnetic orders are tried wherever a moment survives, and the relaxation keeps the starting symmetry unless such an order lowers it. All this is at 0 K, for perfectly ordered crystals, without zero-point energy, spin–orbit coupling or a Hubbard U. VASP gives the energies, forces and stresses, and our own optimiser moves the atoms and the cell, with the stress corrected for the finite cutoff.", "caveats": ["Spin–orbit coupling, which is left out, may narrow or close this gap. In our tests on 202 insulators with thallium, pooled over methods from PBE and r²SCAN to hybrids and G₀W₀, it took 0.15 eV off the gap in the median, and up to 1.0."]}, "values": {"volume_Å3_per_atom": 27.91, "density_g_per_cm3": 7.11, "formation_energy_eV_per_atom": -0.441, "band_gap_eV": 0.55, "least_direct_gap_eV": 0.55, "magnetic_order": "none"}, "structure": {"cell": {"a": 8.043, "c": 6.904}, "sites": [["Tl", "4c", 0, 0.5, 0], ["Cd", "2a", 0, 0, 0], ["Sn", "2b", 0, 0, 0.5], ["Se", "8i", 0.1762, 0.1762, 0.2638]], "relaxed_in": "vdW-DF3-opt2", "starting_structure": "a calculated one, made by putting other elements into a structure from the Materials Project or the Crystallography Open Database and relaxing it with the learned potential PET-OMat", "before_relaxation": {"space_group": "I-42m", "cell": {"a": 8.253, "c": 7.038}, "sites": [["Tl", "4c", 0, 0.5, 0], ["Cd", "2a", 0, 0, 0], ["Sn", "2b", 0, 0, 0.5], ["Se", "8i", 0.1704, 0.1704, 0.2661]]}}, "notes_on_the_results": {"notes": ["Relaxed Tl₂CdSnSe₄: space group I-42m, 8 atoms in the primitive cell, 27.91 Å³ per atom, 7.11 g/cm³", "Neighbours: Tl has 8 Se (4 at 3.38 and 4 at 3.48 Å) and 2 Tl at 3.45 Å. Cd has 4 Se at 2.71 Å [CdSe₄ tetrahedron, angles 95 to 117°]. Sn has 4 Se at 2.58 Å [SnSe₄ tetrahedron, angles 102 to 113°]. Se has 1 Sn at 2.58 Å, 1 Cd at 2.71 Å (Sn–Se–Cd 81°) and 4 Tl (2 at 3.38 and 2 at 3.48 Å). The shortest Cd–Sn distance is 3.45 Å.", "Formation energy: −0.441 eV per atom, from hcp Tl (space group P6_3/mmc), hcp Cd (space group P6_3/mmc), white Sn (space group I4_1/amd; vdW-DF3-opt2 puts this form 13 meV per atom lower than grey Sn) and trigonal Se (space group P3_121).", "Magnetism: no moments survive from a start with parallel spins.", "Band gap (vdW-DF3-opt2): 0.55 eV, direct, at the zone-boundary point k = (1, 0, 0). Spin–orbit coupling, which is left out, may narrow or close this gap. In our tests on 202 insulators with thallium, pooled over methods from PBE and r²SCAN to hybrids and G₀W₀, it took 0.15 eV off the gap in the median, and up to 1.0. Here k is in the reciprocal axes of the conventional cell."]}, "run_times": {"this_calculation": ["The learned potential PET-MAD, first guess at the structure, which DFT may not use (8 atoms): 13 s on 4 vCPUs (AMD EPYC).", "VASP, vdW-DF3-opt2 single point (8 atoms, 3×3×3 k-mesh, spin-polarised, light settings): 64 s on 16 vCPUs (AMD EPYC).", "The learned potential PET-OMat, finite-difference Hessian to precondition DFT's relaxation, 2 runs (8 atoms): 7 s each on 4 vCPUs (Intel Xeon).", "VASP, vdW-DF3-opt2 relaxation, 2 runs (8 atoms): 88 s (3×3×3 k-mesh, 4 steps) and 2.5 min (5×5×5 k-mesh, 3 steps) on 16 vCPUs.", "VASP, vdW-DF3-opt2 single point with band energies (8 atoms, 5×5×5 k-mesh, bands at 63 k-points): 87 s on 16 vCPUs (AMD EPYC).", "Together these used 1.8 vCPU-hours."]}}